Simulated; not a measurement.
{"compound": "Zr(C8H14NO2)2(NEt2)2", "formula": "C24H48N4O4Zr", "g_per_mol": 547.9, "ligands_with_charges_guessed_from_their_bond_lengths": {"C8H14NO2": "COCCN=C(C)C=C(C)[O-], bound by 1 N and 1 O", "NEt2": "CC[N-]CC, bound by 1 N"}, "crystal": "The start is a measured structure (at 103 K, Banerjee et al., 2014, doi:10.1039/c3dt52335g; COD 7028785). As it's used here, it's in P2_1/c and is made of molecules, with 4 C24H48N4O4Zr in a primitive cell.", "method": "Plane-wave PAW DFT in VASP 6.6.1, at 520 eV, without spin–orbit coupling. rev-vdW-DF2 relaxed the crystal, with its cell and in its starting symmetry unless a mode at Γ proved clearly unstable, and the free molecule. r²SCAN-D4, r²SCAN+rVV10 and, in all but the dearest crystals, PBE0-D4 are single points on those structures. The compound is taken to stay this crystal and to evaporate whole: melting, other crystal forms, the loss of a ligand and decomposition weren't calculated, so a value doesn't show that it can be sublimed. Each molecule is in a cube that keeps it over 9 Å from its images, with a dipole correction. The crystal's k-mesh is 2×2×1 for its energies, in a primitive cell of 8.9×11.3×27.6 Å, and repeats over at least 10.5 Å for its relaxation. PBE0's exact exchange is cut off at 7 Å in both phases. No larger or smaller molecule was tried in the vapour. Its vibrations weren't calculated, so it has no vapour pressure, and the crystal's stability is untested.", "known_errors": ["In a check against measurements, rev-vdW-DF2 met our marks for enthalpies and temperatures, but missed our mark for changes between like compounds. They're mostly halides, carbonyls, cyclopentadienyls and β-diketonates, with no amide or alkoxide. Some vibrations, single points and gases' shapes were redone after its first scores.", "On 69 measured crystals the enthalpy's mean error was 13% in rev-vdW-DF2, 13% in r²SCAN-D4, 19% in r²SCAN+rVV10 and 11% in PBE0-D4, with biases of +8%, +3%, +17% and +3%. Part of that is the measurements', as two of one compound differ by 13% on average, in the 39 that have several. In rev-vdW-DF2 the change between 92 like pairs was off by 14 kJ/mol (81% of its mean size), with the right sign in 40 of the 53 changes of 10 kJ/mol or more.", "On 29, the kelvins at which a measured pressure is reached were off by 8%, 12%, 8% and 12%, in that order of methods, and the pressures by a mean 1.0, 1.6, 1.0 and 1.7 powers of ten. For the 16 metal-organics, hypothetical packings included, log10 of the calculated pressure over the measured one averaged +1.2, +1.9, +0.1 and +2.4, and 9 M(acac)3's entropies of sublimation were 12 to 20% too high, which r²SCAN+rVV10's high enthalpies offset.", "Hypothetical packings were off by 24% in 25 enthalpies and 15% in 6 temperatures, in rev-vdW-DF2. The worst temperature, ZrBr4's, was off by -44%.", "A second DFT program, our DFT code, repeated 44 early crystals' static energies on the same structures. It differed by a mean 1.5% in r²SCAN+rVV10, but was always lower in rev-vdW-DF2: by 4 to 7% for compounds with carbon, and by up to 18% for halides.", "In small crystals, 680 eV (six tested) or finer grids (five) moved the static energies by 0.6% at most. Another 3 Å on the least vacuum and the mesh's least repeat (eleven) moved them by up to 0.3%, or 2% in SbI3. A larger cell for the vibrations moved six crystals' entropies by up to 1.6%, and their lowest optical modes by up to 7%, but in 39 whose first cell had forces of over 0.04 eV/Å it moved the entropy by up to 6%, and in 17 of those a low mode by 10 to 58%. ", "For a random 30 early molecules of over 35 atoms, a longer search of the gas's shapes, from another seed, gained at most 0.6 kJ/mol (0.3% of the static energy). "], "spin": {"net_unpaired_electrons": "0", "about": "The lowest that was found in r²SCAN, for the molecule in its starting shape. It's held in both phases, with the crystal's molecules parallel.", "others_in_kJ_per_mol_above_it": {"2": 253}}, "sublimation": [{"change": "Zr(C8H14NO2)2(NEt2)2, crystal → Zr(C8H14NO2)2(NEt2)2, gas", "static_energy_kJ_per_mol": {"rev-vdW-DF2": 158.6, "r²SCAN-D4": 138.3, "r²SCAN+rVV10": 165.9, "PBE0-D4": 125.5, "range": "40.4 kJ/mol, 27% of their mean size"}, "enthalpy_at_298_K_kJ_per_mol_guessed_as_2RT_less": {"rev-vdW-DF2": 153.7, "r²SCAN-D4": 133.4, "r²SCAN+rVV10": 161.0, "PBE0-D4": 120.5, "range": "40.5 kJ/mol, 28% of their mean size"}}], "parts_of_the_first_static_energy_kJ_per_mol": {"parting_the_rigid_molecules_in_rev-vdW-DF2": 169.0, "their_relaxing_in_the_gas_in_rev-vdW-DF2": -10.4, "the_D4_term_of_r²SCAN-D4": 98.7, "the_D4_term_of_PBE0-D4": 155.5}, "in_rev-vdW-DF2": {"mean_bonds_Å": {"measured": {"Zr–O": 2.066, "Zr–N": 2.245}, "relaxed_crystal": {"Zr–O": 2.091, "Zr–N": 2.25}, "gas": {"Zr–O": 2.094, "Zr–N": 2.248}}, "crystal": {"density_g_per_cm3": 1.306, "short_contacts_between_molecules_Å": {"H···H": 2.2, "C···H": 2.79, "O···H": 2.68}, "space_group": "P2_1/c", "hall_symbol": "-P 2ybc", "cell_Å_and_degrees": [8.941, 11.291, 28.879, 90.0, 107.058, 90.0], "fractional_sites": "Zr 0.6788 0.7222 0.8711; O 0.8827 0.6209 0.7441; O 0.8620 0.7418 0.0376; O 0.6460 0.5482 0.8911; O 0.7588 0.8868 0.8553; N 0.5292 0.7900 0.9089; N 0.5200 0.7033 0.8018; N 0.8766 0.6154 0.8478; N 0.9062 0.7564 0.9391; C 0.8255 0.4176 0.8718; C 0.9769 0.9522 0.9185; C 0.7005 0.4413 0.8891; C 0.8658 0.9665 0.8742; C 0.9103 0.5015 0.8518; C 0.9974 0.8506 0.9496; C 0.7746 0.6304 0.6970; C 0.7480 0.7445 0.0630; C 0.6155 0.3440 0.9065; C 0.8627 0.0756 0.8442; C 0.0422 0.4496 0.8353; C 0.1338 0.8589 0.9952; C 0.4967 0.0069 0.9182; C 0.3655 0.6482 0.9407; C 0.2688 0.8198 0.7665; C 0.3500 0.5211 0.7863; C 0.8807 0.7229 0.7734; C 0.8320 0.6462 0.0035; C 0.5643 0.8900 0.9423; C 0.3737 0.7398 0.9022; C 0.4445 0.8049 0.7731; C 0.4863 0.5894 0.7768; C 0.9684 0.6934 0.8258; C 0.9422 0.6549 0.9723; H 0.8633 0.3256 0.8730; H 0.0581 0.0255 0.9313; H 0.6528 0.6369 0.6988; H 0.7864 0.5499 0.6770; H 0.7995 0.7092 0.6776; H 0.6300 0.7616 0.0381; H 0.7791 0.8169 0.0896; H 0.7450 0.6599 0.0821; H 0.6090 0.3647 0.9432; H 0.6714 0.2572 0.9068; H 0.4938 0.3389 0.8826; H 0.8850 0.0516 0.8097; H 0.9507 0.1405 0.8633; H 0.7456 0.1168 0.8347; H 0.0296 0.4731 0.7974; H 0.0435 0.3528 0.8387; H 0.1565 0.4838 0.8574; H 0.1831 0.9486 0.9993; H 0.2275 0.7967 0.9938; H 0.0975 0.8375 0.0275; H 0.5439 0.0265 0.8877; H 0.5257 0.0810 0.9442; H 0.3681 0.0019 0.9038; H 0.4384 0.5706 0.9389; H 0.2437 0.6184 0.9352; H 0.4085 0.6855 0.9776; H 0.1991 0.7473 0.7451; H 0.2275 0.9038 0.7476; H 0.2461 0.8226 0.8020; H 0.3766 0.5022 0.8254; H 0.2404 0.5721 0.7752; H 0.3305 0.4363 0.7665; H 0.7584 0.7473 0.7706; H 0.9377 0.7988 0.7609; H 0.8504 0.5604 0.0232; H 0.7091 0.6502 0.9803; H 0.6925 0.8985 0.9574; H 0.5192 0.8743 0.9739; H 0.3360 0.6963 0.8664; H 0.2869 0.8112 0.9011; H 0.4622 0.8008 0.7365; H 0.5048 0.8859 0.7905; H 0.5918 0.5326 0.7879; H 0.4620 0.6033 0.7372; H 0.0835 0.6562 0.8273; H 0.9906 0.7770 0.8465; H 0.0641 0.6552 0.9959; H 0.9270 0.5733 0.9502"}, "gas": {"Zr(C8H14NO2)2(NEt2)2": {"search": "The learned potential OrbMol-v2 relaxed 40 shaken starts, with any groups turned, and no other isomer tried. DFT relaxed the shape that it has in the crystal's start, and the potential's lowest. The second ended lower, by 4.0 kJ/mol.", "ligand_atoms_at_bonding_distance": "Zr has 4 N and 2 O", "dipole_D": 2.59, "structure_Å": "Zr 0.297 -0.319 0.004; O -3.386 -1.248 -2.694; O 1.459 3.320 2.669; O 1.333 0.923 -1.325; O -1.033 -1.246 1.329; N 1.939 -0.615 1.263; N 0.487 -1.994 -1.233; N -1.466 0.599 -1.353; N -0.507 1.522 1.328; C -0.128 1.849 -2.937; C -1.869 0.299 2.911; C 1.126 1.629 -2.404; C -1.735 -0.975 2.397; C -1.380 1.380 -2.412; C -1.304 1.507 2.378; C -3.577 -2.570 -3.176; C 2.786 3.421 3.166; C 2.362 2.208 -3.035; C -2.409 -2.158 3.034; C -2.609 1.866 -3.155; C -1.708 2.777 3.100; C 1.810 -1.860 3.425; C 4.231 0.170 0.591; C 1.764 -1.983 -3.379; C -0.471 -4.214 -0.543; C -3.148 -1.219 -1.286; C 1.430 3.067 1.264; C 1.931 -0.503 2.719; C 3.237 -0.992 0.703; C 0.393 -1.997 -2.690; C 0.763 -3.309 -0.652; C -2.794 0.202 -0.872; C -0.008 2.812 0.836; H -0.179 2.462 -3.836; H -2.487 0.405 3.803; H -2.686 -3.198 -2.986; H -3.749 -2.500 -4.258; H -4.455 -3.049 -2.698; H 3.333 4.256 2.684; H 3.349 2.485 2.994; H 2.716 3.611 4.245; H 2.881 2.854 -2.307; H 2.137 2.790 -3.938; H 3.060 1.395 -3.293; H -3.082 -2.637 2.305; H -2.984 -1.879 3.927; H -1.652 -2.909 3.311; H -2.319 2.418 -4.057; H -3.207 2.545 -2.524; H -3.253 1.022 -3.441; H -2.291 2.540 3.999; H -2.335 3.415 2.454; H -0.823 3.361 3.389; H 0.879 -2.362 3.119; H 1.799 -1.734 4.520; H 2.652 -2.524 3.171; H 3.830 0.947 -0.080; H 5.194 -0.179 0.183; H 4.431 0.628 1.573; H 2.328 -1.087 -3.078; H 1.652 -1.977 -4.476; H 2.362 -2.867 -3.108; H -1.223 -3.750 0.113; H -0.930 -4.394 -1.528; H -0.197 -5.195 -0.120; H -2.318 -1.904 -1.027; H -4.059 -1.548 -0.740; H 1.830 3.945 0.712; H 2.056 2.187 1.024; H 1.085 0.137 3.026; H 2.847 0.012 3.081; H 3.072 -1.413 -0.306; H 3.694 -1.806 1.305; H -0.180 -1.111 -3.014; H -0.183 -2.877 -3.047; H 1.182 -3.162 0.359; H 1.548 -3.832 -1.239; H -3.592 0.884 -1.205; H -2.783 0.235 0.230; H -0.634 3.662 1.152; H -0.029 2.789 -0.266"}}}, "run_times": ["r²SCAN single point on a molecule, to choose its spin, in VASP, 2 runs (81 atoms): 71 to 152 s each on 32 vCPUs (AMD EPYC).", "rev-vdW-DF2 relaxation of a crystal and its cell in VASP (324 atoms): 3,405 s on 32 vCPUs (AMD EPYC).", "single points on a crystal, up to r²SCAN+rVV10, in VASP (324 atoms): 1,355 s on 32 vCPUs (AMD EPYC).", "single points on a crystal, up to PBE0, in VASP (324 atoms): 11,243 s on 32 vCPUs (AMD EPYC).", "rev-vdW-DF2 single point on a molecule in its crystal's shape, in VASP (81 atoms): 256 s on 32 vCPUs (AMD EPYC).", "a search of a molecule's shapes, with the learned potential OrbMol-v2 (81 atoms): 471 s on 8 vCPUs (AMD EPYC).", "rev-vdW-DF2 relaxation of a molecule in VASP, 2 runs (81 atoms): 885 to 956 s each on 32 vCPUs (AMD EPYC).", "single points on a molecule, up to r²SCAN+rVV10, in VASP (81 atoms): 552 s on 32 vCPUs (AMD EPYC).", "single points on a molecule, up to PBE0, in VASP (81 atoms): 417 s on 32 vCPUs (AMD EPYC)."]}